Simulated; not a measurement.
{"formula": "ScNiBi", "space_group": "F-43m", "property": "point defect", "of": {"defect": "Sc vacancy"}, "method": {"name": "r²SCAN supercell at one k-point, searched from several starting structures in PBEsol, corrected for its size, and set against HSE06's band edges", "program": "VASP 6.6.1, with our DFT code for the band edges and the permittivity, and pydefect 0.10.1 for the correction", "known_error": "This sort of defect wasn't checked systematically, but donors' levels deeper than 0.1 eV were 0.4 eV from measured ones on average, and anion vacancies' 0.6 eV; formation energies were 0.5 eV off for Schottky and Frenkel pairs, nearly all in halides, and a like calculation of neutral oxygen vacancies was 0.8 eV off."}, "notes": ["This method can miss carriers that trap themselves on low-spin Co in its oxides, so it may miss one on Ni here, and a shallow level may in truth be deep.", "The remaining notes are on the crystal's structure and ground state.", "Without spin–orbit coupling, the gap in r²SCAN of a compound of Pb, Bi or Po can be far wider than the real one, as it is in PbTe and Bi₂Te₃."], "caution": "Some of these results are doubtful; see the notes after them.", "structure": {"cell": {"a": 6.21}, "sites": [["Sc", "4a", 0, 0, 0], ["Ni", "4c", 0.25, 0.25, 0.25], ["Bi", "4b", 0.5, 0.5, 0.5]], "relaxed_in": "r²SCAN", "starting_structure": "a calculated one from the Materials Project"}, "values": {"host_band_gap_eV": 0.26, "stable_charges": [0, -1, -2, -3], "transition_levels": [{"charges": "0/-1", "above_valence_band_eV": 0.01, "below_conduction_band_eV": 0.25, "kind": "shallow acceptor"}, {"charges": "-1/-2", "above_valence_band_eV": 0.06, "below_conduction_band_eV": 0.21, "kind": "shallow acceptor"}, {"charges": "-2/-3", "above_valence_band_eV": 0.13, "below_conduction_band_eV": 0.13, "kind": "shallow acceptor"}], "formation_energy_with_fermi_level_at_valence_band_top_eV": {"0": 0.94, "-1": 0.96, "-2": 1.01, "-3": 1.14}, "formation_energy_with_fermi_level_in_mid_gap_eV": 0.75, "growth_for_these_energies": {"favours_the_defect": "most", "chemical_potentials_from_elements_at_0_K_eV": {"Sc": -2.11}, "in_equilibrium_with": ["elemental Bi", "elemental Ni"]}, "opposite_growth": {"chemical_potentials_from_elements_at_0_K_eV": {"Sc": -0.65}, "in_equilibrium_with": ["solid ScBi from our own calculations", "solid ScNi₂ from the Materials Project"], "adds_to_formation_energy_eV": 1.46}}, "ground_state": {"method": "r²SCAN", "program": "our DFT code", "energy_above_hull_meV_per_atom": 0, "magnetic_order": "none"}, "notes_on_the_results": {"notes": ["Charges from +3 to −3 were calculated, in a supercell of 48 atoms whose images lie 10.8 Å apart. There, at one mean-value k-point, away from Γ, VASP relaxed 18 defect structures with PBEsol, and then, with r²SCAN, the best at each charge that the defect held. A relaxation stops, often at its first step in the second functional, once it is predicted to gain under 4 meV more in the first or 8 meV in the second, and that gain is counted. One that runs out of steps may have up to 50 meV left. The size correction (after Kumagai and Oba) uses a static permittivity of 24.", "Aligned by the mean electrostatic potential, HSE06's valence-band top lies 0.02 eV below r²SCAN's, and its conduction-band bottom 0.01 eV below r²SCAN's, whose gap is 0.25 eV with the supercell's settings. These values leave out spin–orbit coupling, which narrows the ground state's gap by 0.05 eV. Unless it is said below, a deep level stays put while those edges move, so its depth changes by that edge's shift.", "The level (0/−1) is shallow: no deeper state of its hole was found by a search that began in PBEsol, and a hydrogen-like model with a calculated band mass of 0.57 free-electron masses binds it by roughly 0.014 eV. The level (−1/−2) is shallow: no deeper state of its hole was found by a search that began in PBEsol, and a hydrogen-like model with a calculated band mass of 0.57 free-electron masses binds it by roughly 0.056 eV. The level (−2/−3) is shallow: no deeper state of its hole was found by a search that began in PBEsol, and a hydrogen-like model with a calculated band mass of 0.57 free-electron masses binds it by roughly 0.13 eV.", "At a charge of −3, its 4 nearest Ni (at first 2.69 Å away) move about 0.15 Å outwards, and its 6 nearest Bi (at first 3.10 Å away) move about 0.1 Å inwards.", "With the Fermi level at the valence-band top, the formation energy is 3.34 eV at a charge of +3, 2.46 eV at +2 and 1.84 eV at +1. By these runs those charges are never stable, and in a larger cell the defect may not keep them."]}, "run_times": {"this_property": ["Our DFT code, r²SCAN single point (3 atoms, 6×6×6 k-mesh): 5 s on 4 vCPUs (AMD EPYC).", "Our DFT code, HSE06 single point with band energies (3 atoms, 6×6×6 k-mesh, bands at 1 k-point): 13 s on 16 vCPUs (AMD EPYC).", "Our DFT code, r²SCAN single point with band energies (3 atoms, 7×7×7 k-mesh, bands at 4 k-points): 6 s on 4 vCPUs (AMD EPYC).", "Our DFT code, r²SCAN DFPT Γ-point phonons, permittivity and Born charges with their ground state (3 atoms, 7×7×7 k-mesh, further k-points of its own for the field's response): 20 s on 4 vCPUs (AMD EPYC).", "pydefect, finite-size charge corrections, 23 runs: 2 to 3 s each on 4 vCPUs (AMD EPYC), summing to 49 s.", "Its runs, timed or not, include those on the perfect crystal, and any on an element, but not those behind its hull of competing phases."]}}